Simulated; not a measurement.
{"formula": "Na4PbO4", "space_group": "P-1", "property": "point defect", "of": {"defect": "Mg on Na's site", "site": ["Na", "2i", 0.2518, 0.7481, 0.9949]}, "method": {"name": "r²SCAN supercell at one k-point, searched from several starting structures in PBEsol, corrected for its size, and set against HSE06's band edges", "program": "VASP 6.6.1, with our DFT code for the band edges and the permittivity, and pydefect 0.10.1 for the correction"}, "notes": ["The remaining notes are on the crystal's structure and ground state.", "The gap in r²SCAN is typically 20 to 30% too narrow, by our tests."], "caution": "Some of these results are doubtful; see the notes after them.", "values": {"host_band_gap_eV": 2.81, "stable_charges": [1, -1], "further_charges_may_be_stable": true, "transition_levels": [{"charges": "+1/-1", "above_valence_band_eV": 2.68, "below_conduction_band_eV": 0.14}], "formation_energy_with_fermi_level_at_valence_band_top_eV": {"+1": -1.35, "-1": 4.01}, "formation_energy_with_fermi_level_in_mid_gap_eV": 0.06, "growth_for_these_energies": {"favours_the_defect": "most", "chemical_potentials_from_elements_at_0_K_eV": {"Mg": -4.24, "Na": -1.2}, "in_equilibrium_with": ["the phases into which the crystal would decompose, in its place", "solid Na₂PbO₃ from the Materials Project", "solid Na₆PbO₅ from the Materials Project", "solid MgO from the Materials Project", "solid Na₆Pb₂O₅ (structure by analogy)"]}}, "structure": {"cell": {"a": 5.931, "b": 5.936, "c": 8.965, "alpha": 70.93, "beta": 82.49, "gamma": 68.76}, "sites": [["Na", "2i", 0.2214, 0.1121, 0.2054], ["Na", "2i", 0.2357, 0.9808, 0.5677], ["Na", "2i", 0.2461, 0.564, 0.4086], ["Na", "2i", 0.2518, 0.7481, 0.9949], ["Pb", "2i", 0.225, 0.3389, 0.7709], ["O", "2i", 0.0107, 0.1155, 0.8041], ["O", "2i", 0.0147, 0.685, 0.6225], ["O", "2i", 0.3419, 0.348, 0.9734], ["O", "2i", 0.4915, 0.1996, 0.6146]], "relaxed_in": "r²SCAN", "starting_structure": "a calculated one from the Materials Project"}, "ground_state": {"method": "r²SCAN", "program": "our DFT code", "energy_above_hull_meV_per_atom": 22, "magnetic_order": "none"}, "notes_on_the_results": {"notes": ["Charges from +1 to −1 were calculated, in a supercell of 54 atoms whose images lie 9.8 Å apart. There, at one mean-value k-point, away from Γ, VASP relaxed 13 defect structures with PBEsol, and then, with r²SCAN, the best at each charge that the defect held. A relaxation stops, often at its first step in the second functional, once it is predicted to gain under 4 meV more in the first or 8 meV in the second, and that gain is counted. One that runs out of steps may have up to 50 meV left. The size correction (after Kumagai and Oba) uses a static permittivity of 6.7 to 8.5 by axis. Of three sites it is on the one that is lowest at a charge of +1, by 0.21 and 0.29 eV in PBEsol. Its other charges were started only there, and on another site its levels may differ. Of the four sites that Na has, only three were calculated.", "Aligned by the mean electrostatic potential, HSE06's valence-band top lies 0.70 eV below r²SCAN's, and its conduction-band bottom 0.30 eV above r²SCAN's, whose gap is 1.82 eV with the supercell's settings. These values leave out spin–orbit coupling, which hardly changes the ground state's gap. Unless it is said below, a deep level stays put while those edges move, so its depth changes by that edge's shift.", "The level (+1/−1) is where those two charges cross, but the charge 0 may be stable between them, since the search for a trapped electron found only one that has at most a quarter of its orbital on any one atom, and whose depth this method can't give. Such a carrier can still be a small polaron that one atom shares with its neighbours. By r²SCAN or r²SCAN+rVV10, with the self-interaction taken out, most that we examined had over two thirds of their orbital on seven atoms. The charge of −1 may not be stable at all, since the state at a charge of 0 may lie lower.", "At a charge of +1, it has 4 O at 2.01 Å, where Na had 4 O at 2.30 to 2.38 Å. At a charge of −1, it has 4 O at 1.97 to 2.04 Å, where Na had 4 O at 2.30 to 2.38 Å, and lies 0.3 Å off the site, and one O atom has moved 1.7 Å off its site.", "These energies put the crystal 22 meV per atom above its competing phases of other formulas, which is within the functional's error, so it is taken as level with them, which narrows the chemical potentials' range or fixes them.", "At a charge of −1 the extra electrons spread widely from each of the search's usual starting structures that settled in PBEsol, whose conduction band lies too low. So four distorted starting structures were relaxed again at a k-point where that band lies 0.50 eV higher. The lowest structure that kept those electrons localised was relaxed in r²SCAN at the usual k-point, and kept them there too.", "These further numbers aren't settled. At a charge of 0 the search for a trapped electron found one that is bound by 0.66 eV, but only 23% of it lies on its leading atom. The distortion that traps the electron costs 0.91 eV, so that its light would peak at 1.24 eV.", "O₂ is taken as no richer than at 1000 K and 1 bar, and all else is at 0 K. With the Fermi level less than 1.35 eV above the valence-band top its energy is below zero, so it would form until it had pushed the Fermi level back.", "This Mg has its usual valence at a charge of +1, so at −1 the last electrons may be trapped on the host's atoms beside it, or lie in its own 3s shell. Only the nearest neighbours are listed, so longer bonds may be left out. In such a compound of Pb, HSE06's gap may be too wide as well as too narrow, and the levels' depths err with it. The edges' error also passes into the formation energies of charged states, and of those with a shallow or localised carrier.", "The remaining notes are on the crystal's structure and ground state.", "Learned potentials relaxed some other structures of this formula and put them higher, and DFT didn't calculate them, so one may still be lower."], "on_the_method": {"known_error": "Twenty donors' levels were 0.15 eV from measured ones on average, but the seven deeper than 0.1 eV were 0.4 off and the worst 1.4; formation energies were 0.5 eV off for Schottky and Frenkel pairs, nearly all in halides, and a like calculation of neutral oxygen vacancies was 0.8 eV off."}}, "run_times": {"this_property": ["Our DFT code, r²SCAN single point (18 atoms, 32 k-points): 19 s on 4 vCPUs (AMD EPYC).", "Our DFT code, HSE06 single point (18 atoms, 32 k-points): 1.8 min on 16 vCPUs (AMD EPYC).", "Our DFT code, r²SCAN single point with band energies (18 atoms, 75 k-points, bands at 4 k-points): 8 s on 16 vCPUs (AMD EPYC).", "Our DFT code, r²SCAN DFPT Γ-point phonons, permittivity and Born charges with their ground state (18 atoms, 60 k-points, further k-points of its own for the field's response): 94 s on 16 vCPUs (AMD EPYC).", "pydefect, finite-size charge corrections, 20 runs: 2 to 3 s each on 4 vCPUs, summing to 42 s.", "Its runs, timed or not, include those on the perfect crystal, and any on an element, but not those behind its hull of competing phases."]}}